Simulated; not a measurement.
{"formula": "SrRhGe", "space_group": "P4/nmm", "property": "orbital make-up of the electronic states", "method": {"name": "r²SCAN+rVV10, with Löwdin's projections of the states", "program": "our DFT code", "known_error": "In our tests on 61 crystals, our DFT code and VASP agreed within 0.05 eV on a centre and 1 point on a share nine times in ten, but another choice of orbitals often changes a share by 10 to 60% of itself, and typically moves a centre by 0.1 eV, or by 0.3 for an early metal's d and 0.7 for a metal's p."}, "notes": ["Our DFT code projects the states on free atoms' orbitals, made orthogonal by Löwdin's method, and our own script averages over energy, so counts and shares are approximate.", "A shell's centre is the mean energy of the middle 80% of its filled states, over all its element's atoms, and its marks are the means around their 10% and 90% points. Its count includes its share of the bonds, so a formally empty shell has one too.", "Energies are from the Fermi level, and states are counted down to −12 eV, or −17 for Ge 4s and Ge 4p. A shell may have gaps between its marks, so its centre is a mean and needn't be a level. Weight in a distant band can pull a mark far out, and the centre too.", "Densities of states are of both spins, and are converged to about 5%, except beside narrow peaks and in dips. Those at the Fermi level are averaged over about 0.1 eV, so beside a steep edge they take in its tail.", "The rest of the states lies in shells that aren't named, such as most elements' outer s, or in no orbital, as between the atoms. Most metals' empty p shells aren't projected on, so their neighbours' counts and shares take in part of that weight.", "The empty d shell of Sr is projected on for the shares, and not for the counts.", "The d shell of Sr is wide enough to take in part of the neighbours' states, so its weight at the Fermi level can be too high."], "values": {"filled_shells": {"Rh 4d": {"electrons_per_atom": 8.4, "centre_eV": -2.87, "lower_mark_eV": -4.8, "upper_mark_eV": -1.3}, "Ge 4s": {"electrons_per_atom": 1.6, "centre_eV": -8.82, "lower_mark_eV": -9.8, "upper_mark_eV": -3.4}, "Ge 4p": {"electrons_per_atom": 3.2, "centre_eV": -3.01, "lower_mark_eV": -4.8, "upper_mark_eV": -0.7}}, "states_at_the_fermi_level_per_eV_per_atom": 0.46, "mean_states_per_eV_per_atom_in_ranges_from_the_fermi_level": {"−1.5 to 0 eV": 0.51, "−0.3 to 0 eV": 0.76, "0 to 0.3 eV": 0.37, "0 to 1.5 eV": 0.62}, "shares_at_the_fermi_level_percent": {"Sr 4d": 41, "Rh 4d": 22, "Ge 4p": 19, "Ge 4s": 4, "the rest": 14}, "states_at_the_fermi_level_per_eV_per_atom_of_its_element": {"Sr 4d": 0.57, "Rh 4d": 0.3, "Ge 4s": 0.049, "Ge 4p": 0.26}}, "structure": {"origin_choice": 2, "cell": {"a": 4.143, "c": 8.594}, "sites": [["Sr", "2c", 0.25, 0.25, 0.3074], ["Rh", "2a", 0.75, 0.25, 0], ["Ge", "2c", 0.25, 0.25, 0.8466]], "relaxed_in": "r²SCAN+rVV10", "starting_structure": "a calculated one from the Open Quantum Materials Database"}, "ground_state": {"method": "r²SCAN+rVV10", "program": "our DFT code", "energy_above_hull_meV_per_atom": 0, "magnetic_order": "none"}, "notes_on_the_results": {"notes": ["Within 1.5 eV of the Fermi level the density of states, per eV and atom and averaged over about 0.1 eV, is highest (1.48) at the lower end of that range. Within 1.5 eV of the Fermi level it is lowest (0.21) at −0.65 eV."]}, "run_times": {"this_property": ["Our DFT code, r²SCAN+rVV10 single point with density of states, 2 runs (6 atoms, 324 k-points, 2,048-point k-mesh for the density of states): 13 to 15 s each on 16 vCPUs (AMD EPYC).", "Of these, the runs added for the analysis of the shells (methods run: r²SCAN+rVV10) used 3.5 vCPU-minutes.", "Of these, the runs added for the analysis of the Fermi level (methods run: r²SCAN+rVV10) used 4.0 vCPU-minutes.", "A calculation may also rest on runs that weren't added for it."]}}